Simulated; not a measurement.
{"material": "amorphous Si₈₁N₁₉ at 2.413 g/cm³", "family": "covalent amorphous films", "design": {"base": "Si", "second": "N", "second_percent": 19, "third": null, "third_percent": 0, "fourth": null, "fourth_percent": 0, "packing": 97}, "nominal_atomic_percent": {"N": 19.0, "Si": 81.0}, "method": "One cell of this glass, which learned potentials quenched from the melt and DFT then relaxed. One cell's values scatter about the glass's. Springs hindered gas molecules from forming while it was hot, and where there is Si they also hinder any O from bonding to C or H. The density is an input. So fast a quench leaves far more dangling bonds than a real film has, and the composition may really crystallise or unmix. VASP then calculated the cells in r²SCAN+rVV10 at one k-point, without spin. A cell counts as relaxed if no force is over 0.15 eV/Å. A learned potential proposes how the ions follow a strain or a field, and directions in which it slides are pinned. That can leave one cell's modulus a fifth too high. The moduli are Voigt's averages, an upper bound. Neighbours are counted within 0.4 Å of the sum of their covalent radii but not across four-membered rings, and their means are over the atoms other than hydrogen. The mean bond length averages each kind of bond's median, and leaves out bonds to hydrogen. The formation energy is from the elements' crystals and molecules, whose runs had their own cutoff and k-meshes, with no correction. The electrons' responses are plain r²SCAN's. The spectrum is of independent electrons on a finer mesh, with the empty bands raised by HSE06's shift. The index is at 633 nm, from ε∞ in a finite field, with that spectrum's dispersion. A defect's absorption can pull a cell's index below √ε∞.", "check_against_measurements": {"summary": "Against measurements on deposited films, at their measured densities, this method's mean error, and its root-mean-square error in a change, were: Young's modulus 15% high and 31% (9 cases, and 4 with no value); index 31% high and 76% (10 cases, and 7 with no value); dielectric constant κ 4% low and 23% (13 cases, and 1 with no value). Over amorphous materials of all sorts, they were 1% high and 2% for 50 bond lengths, and 1% high and 13% for 53 coordination numbers. The index did no better than predicting no change. No formation energy or thermal conductivity was compared.", "properties": {"Young's modulus": {"bar": "missed, with an error in a change of 31%, against a bar of 22% and 143% for predicting no change", "least_change_taken_as_resolved": "37%"}, "dielectric constant κ": {"bar": "missed, with an error in a change of 23%, against a bar of 15% and 40% for predicting no change", "least_change_taken_as_resolved": "27%"}, "mean bond length": {"bar": "missed, with an error in a change of 2.7% among films, against a bar of 2% and 22% for predicting no change", "least_change_taken_as_resolved": "4%"}, "mean coordination number": {"bar": "missed, with an error in a change of 13% (15% among films), against a bar of 10% and 69% for predicting no change", "least_change_taken_as_resolved": "17%"}}, "failed": {"refractive index": "an error in a change of 76%, against a bar of 3.5% and 18% for predicting no change"}}, "atoms_in_the_cell": {"N": 20, "Si": 84}, "density_g_per_cm3": 2.413, "youngs_modulus_gpa": 136.151, "mean_coordination": 3.769, "mean_bond_length_angstrom": 2.177, "formation_energy_ev_per_atom": -0.081, "pressure_gpa": -0.398, "bulk_modulus_gpa": 86.567, "shear_modulus_gpa": 54.994, "hse06_gap_between_levels_at_gamma_ev": 0.664, "failures": ["It gave no response to a field. Its ε∞ was very uneven or far too large, as a level in the gap can make it, and is left out."], "structure_from_the_learned_potential": {"cubic_cell_side_angstrom": 12.201, "positions_angstrom": {"N": [[8.369, 5.459, 0.986], [1.329, 3.3, 5.251], [11.445, 2.1, 1.208], [7.527, 6.92, 3.224], [6.457, 11.797, 4.918], [9.098, 2.439, 3.062], [10.823, 8.587, 11.831], [1.404, 2.438, 7.882], [10.044, 5.639, 4.098], [6.49, 5.467, 10.049], [8.526, 10.772, 3.972], [4.891, 6.545, 4.144], [5.926, 9.285, 3.507], [10.097, 10.243, 1.732], [9.061, 0.489, 1.08], [0.295, 0.727, 5.741], [9.951, 7.415, 2.041], [10.821, 0.265, 3.242], [6.579, 11.553, 1.971], [11.109, 4.878, 1.519]], "Si": [[9.387, 0.983, 6.284], [8.35, 9.598, 6.956], [5.706, 7.58, 0.182], [3.532, 7.32, 3.322], [5.974, 11.018, 10.232], [3.717, 6.951, 1.078], [11.495, 5.134, 3.216], [11.533, 0.218, 9.156], [11.958, 11.522, 11.395], [1.017, 8.486, 9.388], [8.059, 11.47, 5.549], [7.322, 0.713, 1.162], [6.061, 4.239, 11.261], [2.929, 9.833, 9.679], [0.066, 0.875, 3.996], [3.16, 12.019, 8.633], [8.335, 1.92, 8.104], [0.579, 1.104, 0.632], [7.837, 5.606, 8.977], [0.707, 7.616, 7.331], [5.347, 2.733, 3.737], [9.339, 0.87, 9.977], [10.142, 10.866, 3.363], [10.684, 6.956, 7.406], [7.43, 2.647, 2.429], [0.788, 4.216, 10.786], [7.472, 5.734, 6.695], [2.008, 5.702, 7.452], [1.177, 8.782, 5.394], [5.077, 5.078, 1.008], [9.271, 3.853, 9.002], [2.157, 10.292, 2.145], [6.087, 2.143, 7.425], [6.863, 10.785, 3.489], [4.565, 8.441, 7.087], [5.307, 6.797, 10.162], [1.937, 2.256, 11.271], [1.796, 7.849, 0.259], [5.486, 4.518, 6.89], [4.168, 9.651, 3.42], [11.366, 11.948, 6.691], [11.323, 9.519, 10.423], [5.473, 0.946, 5.446], [9.802, 8.302, 5.661], [9.958, 6.047, 0.968], [9.505, 2.987, 11.159], [4.819, 11.553, 1.92], [4.174, 6.213, 8.061], [9.747, 11.261, 0.355], [6.751, 7.975, 6.41], [1.553, 1.84, 6.26], [0.722, 3.988, 8.355], [10.812, 4.622, 7.436], [1.413, 1.276, 9.193], [5.968, 1.821, 11.271], [5.25, 0.832, 9.229], [11.37, 9.967, 5.216], [9.392, 7.273, 9.352], [4.576, 4.863, 4.732], [3.347, 0.132, 6.254], [1.792, 0.37, 2.551], [0.742, 8.444, 2.234], [1.249, 6.801, 3.936], [3.885, 1.464, 2.345], [9.691, 2.671, 4.708], [10.758, 6.937, 11.204], [11.314, 3.612, 0.313], [3.907, 1.476, 0.012], [7.032, 6.28, 1.679], [2.096, 10.192, 11.924], [9.402, 4.772, 5.514], [5.122, 9.028, 9.278], [0.849, 6.57, 10.803], [9.231, 9.569, 9.193], [10.811, 8.742, 1.359], [3.252, 9.973, 5.573], [8.285, 11.034, 10.724], [2.214, 4.842, 5.277], [4.227, 11.331, 11.895], [9.234, 7.107, 3.612], [6.295, 7.69, 4.181], [10.107, 1.388, 2.119], [7.866, 3.881, 0.437], [12.075, 3.137, 4.244]]}}, "structure_relaxed_by_dft": {"cubic_cell_side_angstrom": 12.201, "positions_angstrom": {"N": [[8.384, 5.484, 0.998], [1.378, 3.292, 5.215], [11.478, 2.1, 1.2], [7.512, 6.937, 3.21], [6.478, 11.796, 4.96], [9.109, 2.46, 3.056], [10.876, 8.587, 11.852], [1.433, 2.463, 7.865], [9.995, 5.642, 4.108], [6.425, 5.525, 10.052], [8.552, 10.783, 4.019], [4.902, 6.566, 4.214], [5.93, 9.29, 3.531], [10.11, 10.255, 1.735], [9.067, 0.511, 1.107], [0.298, 0.773, 5.731], [9.976, 7.43, 2.06], [10.829, 0.286, 3.242], [6.657, 11.581, 2.03], [11.106, 4.87, 1.546]], "Si": [[9.365, 1.029, 6.302], [8.375, 9.597, 7.013], [5.496, 7.442, 0.248], [3.519, 7.329, 3.391], [6.026, 11.013, 10.142], [3.624, 6.564, 1.259], [11.47, 5.134, 3.253], [11.41, 0.365, 9.139], [11.724, 11.655, 11.342], [1.012, 8.444, 9.368], [8.081, 11.47, 5.599], [7.341, 0.741, 1.195], [6.078, 4.253, 11.263], [2.835, 9.859, 9.632], [0.083, 0.89, 3.973], [3.115, 12.023, 8.624], [8.246, 1.963, 8.101], [0.577, 1.046, 0.596], [7.821, 5.631, 9.018], [0.648, 7.632, 7.304], [5.366, 2.739, 3.716], [9.228, 0.932, 9.975], [10.153, 10.887, 3.369], [10.647, 6.927, 7.388], [7.452, 2.681, 2.407], [0.806, 4.197, 10.771], [7.442, 5.746, 6.729], [1.945, 5.73, 7.397], [1.147, 8.773, 5.367], [5.156, 4.887, 1.097], [9.235, 3.864, 9.012], [2.096, 10.297, 2.014], [6.011, 2.162, 7.419], [6.887, 10.786, 3.531], [4.553, 8.436, 7.027], [5.226, 6.849, 10.138], [1.947, 2.219, 11.246], [1.952, 7.677, 0.249], [5.438, 4.54, 6.91], [4.169, 9.71, 3.35], [11.353, 11.994, 6.681], [11.451, 9.558, 10.499], [5.457, 0.936, 5.434], [9.796, 8.319, 5.644], [9.977, 6.062, 0.984], [9.533, 3.005, 11.164], [4.902, 11.573, 1.948], [4.095, 6.252, 8.05], [9.687, 11.276, 0.358], [6.765, 7.989, 6.421], [1.596, 1.849, 6.246], [0.688, 3.993, 8.317], [10.77, 4.585, 7.431], [1.357, 1.292, 9.174], [5.97, 1.841, 11.259], [5.216, 0.841, 9.234], [11.367, 9.982, 5.215], [9.412, 7.271, 9.366], [4.6, 4.862, 4.732], [3.338, 0.119, 6.248], [1.804, 0.355, 2.533], [0.796, 8.406, 2.134], [1.177, 6.815, 3.94], [3.89, 1.462, 2.309], [9.678, 2.688, 4.707], [10.785, 6.937, 11.217], [11.361, 3.615, 0.318], [3.913, 1.4, 12.174], [7.026, 6.295, 1.658], [2.604, 9.915, 11.957], [9.35, 4.775, 5.522], [5.059, 9.06, 9.23], [0.859, 6.544, 10.794], [9.333, 9.576, 9.227], [10.843, 8.756, 1.376], [3.221, 9.963, 5.501], [8.291, 11.035, 10.696], [2.233, 4.85, 5.224], [4.47, 11.276, 11.927], [9.219, 7.125, 3.611], [6.302, 7.705, 4.198], [10.129, 1.413, 2.116], [7.888, 3.909, 0.423], [12.07, 3.138, 4.266]]}}, "run_times": ["melt and quenches on learned NEPs in LAMMPS, and an anneal on PET-MAD-S 1.6, 6 runs (97 to 104 atoms): 3,453 to 4,203 s each on 4 vCPUs (AMD EPYC).", "r²SCAN+rVV10 relaxation in VASP, 6 runs (97 to 104 atoms): 457 to 1,343 s each on 16 vCPUs (AMD EPYC).", "r²SCAN response to a field in VASP, 2 runs (103 to 104 atoms): 2,621 to 5,636 s each on 16 vCPUs (AMD EPYC).", "r²SCAN+rVV10 force constants in VASP, 2 runs (103 to 104 atoms): 867 to 957 s each on 16 vCPUs (AMD EPYC).", "r²SCAN+rVV10 elastic constants in VASP, 6 runs (97 to 104 atoms): 906 to 2,067 s each on 16 vCPUs (AMD EPYC, Intel Xeon).", "HSE06 levels in VASP, 4 runs (97 to 104 atoms): 115 to 143 s each on 16 vCPUs (AMD EPYC).", "r²SCAN optical spectrum in VASP, 4 runs (97 to 104 atoms): 624 to 806 s each on 16 vCPUs (AMD EPYC).", "r²SCAN response to a field in VASP, with no result, 2 runs: 86 to 274 s each on 16 vCPUs (AMD EPYC)."]}